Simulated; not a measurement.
{"formula": "U2Co2In", "space_group": "P4/mbm", "property": "electron–phonon coupling and superconductivity", "method": {"name": "An attempt at harmonic phonons and their coupling to the electrons by linear response in r²SCAN, without spin–orbit coupling", "program": "dft", "known_error": "In our tests, several metals that have been made had an imaginary phonon in PBEsol, and of the 48 that didn't, three had one in r²SCAN. None of those had U or a heavier element."}, "notes": ["The run wasn't on the structure given, but on the one to which it relaxes again in r²SCAN without moments.", "The remaining notes are on the crystal's structure and ground state.", "r²SCAN puts the magnetic metals Cr, Fe and Co too low in energy beside many of their compounds, so one that has been made can seem unstable, most of all where that element is among its competing phases.", "A partly filled 5f shell has several states in r²SCAN, and a calculation can end in one that is up to 0.1 eV per atom above the lowest, with another gap and another ranking of the magnetic orders. In our tests, r²SCAN's volumes for metals with moments on uranium ran from 4% too small to 7% too large.", "DFT can miss strong correlation in the 5f bands of uranium, so the real states at the Fermi level may be quite different.", "r²SCAN can give a metal moments that are too large, or that the real one lacks, and can choose the wrong order."], "caution": "The crystal's structure or ground state is in some doubt; see the notes after the results.", "structure": {"cell": {"a": 7.436, "c": 3.39}, "sites": [["U", "4g", 0.1625, 0.6625, 0], ["Co", "4h", 0.3615, 0.8615, 0.5], ["In", "2b", 0, 0, 0.5]], "relaxed_in": "r²SCAN", "starting_structure": "a calculated one from the Materials Project"}, "values": {"electron_phonon_coupling_lambda": null, "superconducting_temperature_K": null}, "ground_state": {"method": "r²SCAN", "program": "dft", "energy_above_hull_meV_per_atom": 97, "magnetic_order": "ferrimagnetic"}, "notes_on_the_results": {"notes": ["No value is given. The ground state has moments, which a run in PBEsol didn't keep, and this calculation is of the crystal without them. r²SCAN treats the f electrons of U as ordinary band electrons, which is wrong where they are nearly localised.", "In r²SCAN it has an imaginary harmonic phonon, of 6.3i meV at q = (0.5, 0.5, 0.5) in the reciprocal axes of the cell that is given. The crystal may distort, or be held by its atoms' own motion, or the functional may be wrong. Over the two modes of that frequency, Co has 99% of the atoms' mean square displacement. That displacement is 99% in the plane of a and b. Of the mean square motion between Co and its nearest neighbours (U, In and Co), 32% is along the bonds and the rest across them.", "The remaining notes are on the crystal's structure and ground state.", "The ground state's moments on uranium are the spins alone, without the orbital moments that spin–orbit coupling brings. The real moments on uranium, and their order, may be quite different, and in many such metals they vanish."]}, "run_times": {"this_property": ["r²SCAN single point, 2 runs (10 atoms): 10 s (63 k-points) and 16 s (500 k-points) on 4 vCPUs (Intel Xeon).", "r²SCAN relaxation (10 atoms, 192 k-points, 9 steps): 2.9 min on 4 vCPUs (Intel Xeon).", "r²SCAN DFPT electron–phonon coupling with its ground state, Boltzmann resistivity and Eliashberg equations, stopped early after an imaginary phonon (10 atoms, 216 k-points, 8-point q-mesh): 4.7 min on 60 vCPUs (Intel Xeon).", "Together these used 4.9 vCPU-hours."]}}